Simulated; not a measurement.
{"formula": "BaAg3Al2", "space_group": "Cmcm", "property": "electric field gradients and quadrupole couplings", "method": {"name": "r²SCAN", "program": "dft", "known_error": "In our tests on 74 crystals, 83 quadrupole couplings of various elements lay typically 10% from the measured ones, and within 25% four times in five, though small ones can be far off."}, "notes": ["The gradients are for atoms at rest. Vzz is the tensor's principal value of largest size. A coupling is the size of eQVzz/h, for the isotope's tabulated quadrupole moment Q (Stone, IAEA, INDC(NDS)-0833, 2021). A site's number counts its element's sites in the structure's order."], "caution": "Some of these results are doubtful; see the notes after them.", "structure": {"cell": {"a": 11.107, "b": 8.773, "c": 5.514}, "sites": [["Ba", "4c", 0, 0.1745, 0.25], ["Ag", "4c", 0, 0.5642, 0.25], ["Ag", "8g", 0.1999, 0.7732, 0.25], ["Al", "8e", 0.2958, 0, 0]], "relaxed_in": "r²SCAN", "starting_structure": "a calculated one from the Open Quantum Materials Database"}, "values": {"sites": {"Ba": {"Vzz_1e21_V_per_m2": -8.15, "asymmetry": 0.27, "isotope": "137Ba", "quadrupole_coupling_size_MHz": 46.5, "highest_NQR_line_MHz": 23.5}, "Ag1": {"Vzz_1e21_V_per_m2": 8.02, "asymmetry": 0.46}, "Ag2": {"Vzz_1e21_V_per_m2": 10.5, "asymmetry": 0.49}, "Al": {"Vzz_1e21_V_per_m2": -0.75, "asymmetry": 0.16, "Vzz_axis": "at 33° to its shortest bond (to Ag)", "isotope": "27Al", "quadrupole_coupling_size_MHz": 2.66, "highest_NQR_line_MHz": 0.795}}}, "ground_state": {"method": "r²SCAN", "program": "dft", "energy_above_hull_meV_per_atom": 0, "magnetic_order": "none"}, "notes_on_the_results": {"notes": ["By Löwdin's projections, Al's p orbital along the axis of Vzz holds 0.96 electrons, and the two across it 0.86 each on average. These counts move charge from anions to cations, so they compare only between sites with like neighbours, and to about 0.03 electron. In our tests an imbalance of under 0.2 electron followed the gradient poorly.", "At Ba, Ag1 and Ag2, a coarser mesh of k-points may change the gradient by up to a quarter, or by 0.04 × 10²¹ V/m² where it is small."]}, "run_times": {"this_property": ["r²SCAN single point with electric field gradients, 2 runs (12 atoms): 12 s (336 k-points) and 19 s (720 k-points) on 16 vCPUs (AMD EPYC).", "r²SCAN single point (12 atoms, 336 k-points): 16 s on 16 vCPUs (AMD EPYC).", "Together these used 13 vCPU-minutes."]}}